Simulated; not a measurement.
{"step": "Rh(MeCp)(chd)* + O* → Rh(MeCp)* + cyclo[CH(O)CHCH2CH2CHCH]*", "abbreviations": {"MeCp": "methylcyclopentadienyl, C6H7", "chd": "1,3-cyclohexadiene, C6H8"}, "face": "Rh(100)", "about": "Part of a network of reactions for the thermal atomic layer deposition of Rh on itself. The slab was cut from the crystal at rev-vdW-DF2's lattice (a = 3.811 Å), and is 7.6 Å thick, with its lowest 60% of atoms held. In rev-vdW-DF2 its surface energy is 14% above that of the lowest face that was tried, (111). In rev-vdW-DF2's tests of this slab with Cl, CO and an adatom, a finer k-mesh than the energies' moved an energy of adsorption by up to 0.01 eV (0.6%), a wider cell (where the site was the same) by 0.007 eV (0.4%), and more held layers by 0.02 eV (1.1%), where the percentages are of those energies' mean size.", "method": "Plane-wave PAW DFT in our DFT code. rev-vdW-DF2 made the structures and vibrations, from starts that learned potentials proposed, and r²SCAN+rVV10, optB88-vdW and RPBE are single points on those structures. optB88-vdW is close kin to rev-vdW-DF2, so their agreement shows little, and RPBE has no dispersion, so it binds large fragments too weakly. A star marks what is adsorbed. Each fragment is alone in its cell on a clean face, where a film that grows is crowded and rough. Energies are electronic, with no zero-point energy unless they say so. The slab is Rh125, with its lowest 75 atoms held, in a cell of 1.82 nm² by 27.5 Å, with a dipole correction. Its k-mesh is 2×2 shifted for structures and 3×3 shifted for energies, which are extrapolated from a Gaussian smearing of 0.2 eV. Each energy had a search for lower electronic states. rev-vdW-DF2's also tested for a magnet, and the other methods have spin only where it found one. Wavenumbers are with the slab held still, so by the reduced mass the stretch of a bond to one of its atoms is too low, by up to about half where that atom is much the lighter. Reactants and products are each at their lowest found, and apart, from runs that aren't among those timed here. For a metal complex that any cycle doses, a whole silane, H2, O2, O3 and N2O, that is only among the forms in which it lands from the gas. Atoms count as bonded within 1.22 times the sum of their covalent radii plus 0.1 Å, and hollows of different stacking aren't told apart.", "search": "The learned potential PET-MAD began 64 scans, and refined the lowest. Another learned potential climbed from 32 copies of the lowest tops. DFT tried 3 of the lowest paths, and a lower one may exist. Moves between sites and conformers are taken to be faster than the step. One calculator jumped between all these structures, which is the likely cause of any warning on its trajectory's energy.", "known_errors": ["Against 15 barriers of small molecules on Ru, Rh, Ir and NiAl, derived from measurements (three are those of functionals that match molecular beams, one of them RPBE), the mean absolute error was 0.41 eV (46% of the mean size) in rev-vdW-DF2, 0.50 (55%) in r²SCAN+rVV10, 0.35 (39%) in optB88-vdW and 0.16 (18%) in RPBE. On average rev-vdW-DF2 put the 7 from the gas 0.56 eV (77%) too low, the 5 splittings on the surface 0.29 eV (31%) too low and the 3 recombinations 0.28 eV (22%) too high. In rev-vdW-DF2, 29 differences between them of over 0.2 eV (0.87 on average) were 58% off, and 86% had the right sign. So rev-vdW-DF2 missed our pass mark (0.2 eV and 25%, with differences under 50% off and 85% right in sign). RPBE met it. Trends between faces are barely tested. No measured case had a halogen, a precursor or a large ligand, or was on Mo or a silicide.", "In all 26 whole reactions that were checked against tabulated enthalpies (of metal halides, carbonyls and RuO₄), all four methods put the way from the gaseous precursor to the film too far uphill, by a mean 1.6 to 1.9 eV a molecule (47% to 57% of the mean size). Their spread doesn't show this error, and how it's shared among the steps is unknown.", "A random 162 steps were searched again on PET-MAD alone, about three times as hard and from another seed. In rev-vdW-DF2 its top was over 0.1 eV lower (about 14% of a typical barrier) in 24, and that much higher in 11. Only 10 of the lower ones were converged saddles that lead to the products, and those were at most 0.5 eV lower.", "As a test of the program alone, VASP made r²SCAN+rVV10 single points on the same structures for 1099 steps of smaller fragments without spin. Its barriers differed from our DFT code's by a mean 0.004 eV (0.6% of their mean size), and by at most 0.03."], "outcome": "On the lowest proposed path DFT couldn't converge this step's saddle, so the barrier is only an estimate, which may be too high or too low. The top is no stationary point: DFT relaxed it with its reacting coordinates held where PET-MAD's path was highest, and with springs on any other bond within the adsorbate that was about to part. ", "reaction_energy_eV": {"rev-vdW-DF2": -2.25, "r²SCAN+rVV10": -2.51, "optB88-vdW": -2.21, "RPBE": -1.06, "range": "1.45 eV, 72% of their mean size (0.30 eV without RPBE)", "signs": "agree"}, "in_rev-vdW-DF2": {"apart": {"Rh(MeCp)(chd)*": "C to 1 Rh (×5)", "O*": "O to 4 Rh", "Rh(MeCp)*": "Rh to 4 Rh; C to 1 Rh (×5)", "cyclo[CH(O)CHCH2CH2CHCH]*": "O to 2 Rh; C to 1 Rh (×3)"}, "at_the_top": {"bonds_to_the_slab_Å": {"C6–Rh(s)": [2.13], "C7–Rh(s)": [2.09], "C9–Rh(s)": [2.13], "C11–Rh(s)": [2.25], "C13–Rh(s)": [2.24], "O29–Rh(s)": [1.99, 2.14, 2.19]}, "own_bonds_Å": {"C2–C6": 1.51, "Rh1–C7": 2.37, "C6–C7": 1.5, "Rh1–H8": 1.95, "Rh1–C9": 2.39, "C7–C9": 1.49, "C9–C11": 1.47, "C6–C13": 1.47, "C11–C13": 1.43, "Rh1–C15": 2.12, "Rh1–C17": 2.25, "C15–C17": 1.44, "Rh1–C19": 2.16, "C17–C19": 1.44, "C19–C21": 1.5, "C21–C24": 1.54, "Rh1–C27": 2.13, "C15–C27": 1.45, "C24–C27": 1.51}, "bader_charge_e": -0.65, "bader_charges_e": {"Rh1": 0.38, "C2": 0.03, "C6": -0.06, "C7": -0.18, "C9": -0.2, "C11": -0.09, "C13": -0.09, "C15": -0.09, "C17": -0.04, "C19": -0.06, "C21": 0.04, "C24": 0.06, "C27": -0.07, "O29": -0.83}, "work_function_eV": {"clean": 5.37, "with_it": 4.08}, "d_band_centre_of_the_bonded_atoms_when_clean_eV": -1.69, "largest_move_of_a_slab_atom_Å": 0.16}}, "notes": ["Rh(MeCp)(chd)* is taken as it lands from the gas, with no full bond from its Rh to the slab. A form with one may be much lower, and may be the one in which it lands on another face.", "Whatever has over nine atoms other than H is in a wider cell than the rest. Each energy is taken against its own cell's clean slab."], "notes_on_the_results": {"doubts": ["Rh(MeCp)* has a ligand that touches its Rh only by another atom than the usual C, which is 3.08 Å away.", "Rh(MeCp)* has a ring that lies on the slab, and holds its Rh by only one carbon, so it's well on the way to splitting."]}, "run_times": ["a search for a fragment's poses with the learned potential PET-MAD (153 atoms): 1,445 s on 16 vCPUs (Intel Xeon).", "a search for a step's saddles with the learned potential PET-MAD (154 atoms): 7,488 s on 16 vCPUs (AMD EPYC).", "rev-vdW-DF2 search for a saddle and its ends in our DFT code, with the learned potential PET-MAD choosing the steps (154 atoms): 14,619 s on 16 vCPUs (AMD EPYC).", "rev-vdW-DF2 relaxation of a slab in our DFT code (125 atoms): 209 s on 16 vCPUs (Intel Xeon).", "a run of our DFT code that needed more memory, 2 runs (125 to 154 atoms): 752 to 1,071 s each on 16 vCPUs (Intel Xeon).", "rev-vdW-DF2 single point on a slab in our DFT code, with a search for lower electronic states, 2 runs (125 to 154 atoms): 516 to 957 s each on 32 vCPUs (AMD EPYC, Intel Xeon).", "r²SCAN+rVV10 single point on a slab in our DFT code, with a search for lower electronic states, 2 runs (125 to 154 atoms): 551 to 698 s each on 16 vCPUs (AMD EPYC, Intel Xeon).", "optB88-vdW single point on a slab in our DFT code, with a search for lower electronic states, 2 runs (125 to 154 atoms): 224 to 370 s each on 16 vCPUs (AMD EPYC, Intel Xeon).", "RPBE single point on a slab in our DFT code, with a search for lower electronic states, 2 runs (125 to 154 atoms): 101 to 144 s each on 16 vCPUs (AMD EPYC).", "rev-vdW-DF2 single point on a slab in our DFT code, with a search for lower electronic states (125 atoms): 273 s on 16 vCPUs (Intel Xeon).", "searches for saddles and their ends with a learned potential, and not DFT (154 atoms): 66 s on one shared H100.", "rev-vdW-DF2 force constants of an adsorbate by finite differences in our DFT code, 5 runs (154 atoms): 1,590 to 6,740 s each on 16 vCPUs (AMD EPYC, Intel Xeon)."]}